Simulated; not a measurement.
{"formula": "Li2AgSiF8", "space_group": "Cmmm", "property": "refractive index and optical absorption", "method": {"name": "r²SCAN by independent particles, moved to HSE06's gap, without excitons, local fields, phonons or spin–orbit coupling", "program": "dft", "known_error": "We have no test on magnets, and in our tests on 54 other crystals with direct gaps over 1.2 eV, it missed the refractive index measured below the gap by 3% on average."}, "notes": ["The onsets share the error of HSE06's gap. We have no test on such magnets, and in our tests on 44 magnetic insulators of 3d metals HSE06 missed the measured gap by 0.7 eV on average.", "The remaining notes are on the crystal's structure and ground state.", "r²SCAN can choose the wrong magnetic order, or give one to a crystal that really has none."], "caution": "Some of these results are doubtful; see the notes after them.", "values": {"refractive_index_at_long_wavelengths": 1.57, "electronic_permittivity": 2.49, "refractive_index_at_589_nm": 1.65, "refractive_index_at_589_nm_by_polarisation": {"along a": 1.44, "along b": 1.97, "along c": 1.53}, "birefringence_at_long_wavelengths": 0.345, "birefringence_at_589_nm": 0.527, "abbe_number": 5.8, "onset_of_direct_absorption_at_1_per_μm_eV": 3.08, "onset_above_band_gap_eV": 0.03, "onset_of_direct_absorption_at_10_per_μm_eV": 3.08, "direct_absorption_at_589_nm_per_μm": 0, "efficiency_of_an_ideal_solar_cell_0.5_μm_thick_by_direct_absorption_percent": 2.0}, "structure": {"cell": {"a": 6.318, "b": 6.413, "c": 6.454}, "sites": [["Li", "4k", 0, 0, 0.2502], ["Ag", "2b", 0.5, 0, 0], ["Si", "2c", 0.5, 0, 0.5], ["F", "4i", 0, 0.1864, 0], ["F", "4j", 0, 0.2381, 0.5], ["F", "8o", 0.3104, 0, 0.3117]], "relaxed_in": "r²SCAN", "starting_structure": "a calculated one from the Alexandria database"}, "ground_state": {"method": "r²SCAN", "program": "dft", "energy_above_hull_meV_per_atom": 48, "magnetic_order": "antiferromagnetic"}, "notes_on_the_results": {"notes": ["Every transition is moved up by 1.75 eV, which makes the least direct gap 3.08 eV, as in HSE06. The band gap in HSE06 is 3.05 eV, and without phonons nothing is absorbed between the two.", "The transition across r²SCAN's least direct gap is weak: its Kane energy 2|p|²/m is 0.36 eV, as a mean over polarisations (0.00 along a, 0.94 along b and 0.12 along c). No transition at that point up to 3.0 eV higher has a mean Kane energy of 1 eV. But absorption is strong just above that gap, so the transition across the least direct gap doesn't describe the edge.", "Some polarisation reaches 1 per μm at 3.08 eV, and each has done so by 4.03 eV. But they don't all reach it at once until 4.80 eV. By axis, it is first reached at 3.87 eV along a, 3.08 eV along b and 3.08 eV along c.", "Up to 10 eV, the mean ε₂, smoothed by 0.1 eV, has peaks of 5.0 at 3.1 eV, 1.9 at 5.2 eV and 0.95 at 6.7 eV.", "The mean indices, the absorption, its onsets and the efficiency are from n and k averaged over the three principal polarisations, whose permittivities are the eigenvalues of the complex tensor. The electronic permittivity is the mean of those eigenvalues in the static limit, and so needn't be the mean index squared.", "Sunlight (AM1.5G) offers 1.6 mA/cm² above the band gap of 3.05 eV, of which a film 500 nm thick on a mirror, with no reflection at its front, absorbs 0.8. With only the radiative loss of a perfect absorber with that gap, a film's efficiency would be 2.0%. That is as uncertain as the absorption near the edge.", "At photon energies where a polarisation has a negative ε₁ and an ε₂ under 0.05, it reflects light and hardly absorbs it, so its k counts as zero in the absorption, the onsets and the efficiency. That holds for a uniform film, and for these smeared lines, which have no far tails. Lines with tails could absorb much of that light, and so could a film of very fine grains, unless all three ε₁ are negative. Counting that k would raise the efficiency from 2.0 to 2.8%.", "The shift exceeds the gap that it corrects, so the strength of the absorption near the edge is uncertain. Where that absorption is strong, the index is uncertain too, even at long wavelengths. In a magnet one shift for all transitions is crude, and those within an ion's own shell, which colour many such crystals, are missing.", "The order of its spins splits polarisations that the given structure makes alike, so the spread of the onsets is unsure, and the birefringence may owe something to that order.", "The remaining notes are on the crystal's structure and ground state.", "Without a U, the gap in r²SCAN of a compound with moments on an open d shell can be several times too narrow."]}, "run_times": {"this_property": ["HSE06 single point with band energies (24 atoms, 30 k-points, bands at 8 k-points, spin-polarised): 72 s on 16 vCPUs (Intel Xeon).", "r²SCAN single point with independent-particle optics (24 atoms, 128 k-points, 147 bands, k·p interpolation between the k-points, spin-polarised): 64 s on 16 vCPUs (Intel Xeon).", "r²SCAN single point with independent-particle optics (24 atoms, 128 k-points, 1 k-point for the optics, 30 empty bands, spin-polarised): 42 s on 16 vCPUs (Intel Xeon).", "Together these used 47 vCPU-minutes."]}}